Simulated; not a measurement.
{"step": "CH3N(CH)CH2* + O* → CH3N(C)CH2* + OH*", "face": "Mo(110)", "about": "Part of a network of reactions for the thermal atomic layer deposition of Mo on itself. The slab was cut from the crystal at rev-vdW-DF2's lattice (a = 3.149 Å), and is 6.7 Å thick, with its lowest 50% of atoms held. In rev-vdW-DF2's tests of this slab with Cl, CO and an adatom, a finer k-mesh than the energies' moved an energy of adsorption by up to 0.03 eV (1.5%), a wider cell (where the site was the same) by 0.02 eV (0.8%), and more held layers by 0.02 eV (0.9%), where the percentages are of those energies' mean size. ", "method": "Plane-wave PAW DFT in our DFT code. rev-vdW-DF2 made the structures and vibrations, from starts that learned potentials proposed, and r²SCAN+rVV10, optB88-vdW and RPBE are single points on those structures. optB88-vdW is close kin to rev-vdW-DF2, so their agreement shows little, and RPBE has no dispersion, so it binds large fragments too weakly. A star marks what is adsorbed. Each fragment is alone in its cell on a clean face, where a film that grows is crowded and rough. Energies are electronic, with no zero-point energy unless they say so. The slab is Mo64, with its lowest 32 atoms held, in a cell of 1.12 nm² by 25 Å, with a dipole correction. Its k-mesh is 2×2 shifted for structures and 3×3 for energies, which are extrapolated from a Gaussian smearing of 0.2 eV. Each energy had a search for lower electronic states. rev-vdW-DF2's also tested for a magnet, and the other methods have spin only where it found one. Wavenumbers are with the slab held still, so by the reduced mass the stretch of a bond to one of its atoms is too low, by up to about half where that atom is much the lighter. Reactants and products are each at their lowest found, and apart, from runs that aren't among those timed here. Atoms count as bonded within 1.22 times the sum of their covalent radii plus 0.1 Å, and hollows of different stacking aren't told apart.", "search": "The learned potential PET-MAD began 18 scans and 40 guesses with the bonds half made, and refined the lowest, which it also tried at 24 other places. Another learned potential climbed from 32 copies of the lowest tops. DFT tried 2 of the lowest paths, and a lower one may exist. Moves between sites and conformers are taken to be faster than the step. One calculator jumped between all these structures, which is the likely cause of any warning on its trajectory's energy.", "known_errors": ["Against 15 barriers of small molecules on Ru, Rh, Ir and NiAl, derived from measurements (three are those of functionals that match molecular beams, one of them RPBE), the mean absolute error was 0.41 eV (46% of the mean size) in rev-vdW-DF2, 0.50 (55%) in r²SCAN+rVV10, 0.35 (39%) in optB88-vdW and 0.16 (18%) in RPBE. On average rev-vdW-DF2 put the 7 from the gas 0.56 eV (77%) too low, the 5 splittings on the surface 0.29 eV (31%) too low and the 3 recombinations 0.28 eV (22%) too high. In rev-vdW-DF2, 29 differences between them of over 0.2 eV (0.87 on average) were 58% off, and 86% had the right sign. So rev-vdW-DF2 missed our pass mark (0.2 eV and 25%, with differences under 50% off and 85% right in sign). RPBE met it. Trends between faces are barely tested. No measured case had a halogen, a precursor or a large ligand, or was on Mo or a silicide.", "A random 162 steps were searched again on PET-MAD alone, about three times as hard and from another seed. In rev-vdW-DF2 its top was over 0.1 eV lower (about 14% of a typical barrier) in 24, and that much higher in 11. Only 10 of the lower ones were converged saddles that lead to the products, and those were at most 0.5 eV lower.", "As a test of the program alone, VASP made r²SCAN+rVV10 single points on the same structures for 1099 steps of smaller fragments without spin. Its barriers differed from our DFT code's by a mean 0.004 eV (0.6% of their mean size), and by at most 0.03."], "outcome": "The top is a saddle that was converged on DFT's forces, with a negative curvature along its mode. DFT relaxations from its two sides gave the structures before and after it. Those could stop at 0.05 eV/Å, so either may be a shelf and no true minimum.", "top_above_the_reactants_eV": {"rev-vdW-DF2": 1.16, "r²SCAN+rVV10": 1.22, "optB88-vdW": 1.24, "RPBE": 1.18, "range": "0.08 eV, 7% of their mean size (0.08 eV without RPBE)"}, "reaction_energy_eV": {"rev-vdW-DF2": 0.75, "r²SCAN+rVV10": 0.76, "optB88-vdW": 0.77, "RPBE": 0.74, "range": "0.03 eV, 4% of their mean size (0.02 eV without RPBE)", "signs": "agree"}, "rates": {"about": "By transition-state theory, at kT/h over the highest in free energy of the top and the two sides, with no tunnelling, diffusion or count of equivalent paths. Where two fragments meet, a constant is per site, and is to be multiplied by both coverages. The adsorbate's atoms vibrate harmonically on a rigid slab, with imaginary modes and those under 50 cm⁻¹ raised to that, which understates the entropy of what is loosely bound.", "°C": [200, 300, 400], "forward": {"rev-vdW-DF2_zero_point_change_to_the_top_eV": -0.11, "rev-vdW-DF2_prefactor_over_the_top_at_300_°C_per_s": "5.6e+12", "log10_rate_constant_per_s": {"rev-vdW-DF2": [1.5, 3.5, 4.9], "r²SCAN+rVV10": [0.9, 3.0, 4.5], "optB88-vdW": [0.7, 2.9, 4.4], "RPBE": [1.4, 3.4, 4.8], "range": [0.8, 0.6, 0.5], "range_without_RPBE": [0.8, 0.6, 0.5]}}, "backward": {"rev-vdW-DF2_zero_point_change_to_the_top_eV": -0.13, "rev-vdW-DF2_prefactor_over_the_top_at_300_°C_per_s": "5.1e+12", "log10_rate_constant_per_s": {"rev-vdW-DF2": [9.8, 10.3, 10.7], "r²SCAN+rVV10": [9.2, 9.8, 10.2], "optB88-vdW": [9.2, 9.8, 10.3], "RPBE": [9.5, 10.1, 10.5], "range": [0.6, 0.5, 0.5], "range_without_RPBE": [0.6, 0.5, 0.5]}}}, "in_rev-vdW-DF2": {"apart": {"CH3N(CH)CH2*": "C to 2 Mo; N to 1 Mo; C to 3 Mo", "O*": "O to 3 Mo", "CH3N(C)CH2*": "C to 3 Mo; N to 1 Mo; C to 2 Mo; H to 1 Mo", "OH*": "O to 3 Mo"}, "along_the_path": {"before": {"eV_against_the_top_on_the_structures_mesh": -1.06, "parting_C1–H2_Å": 1.11, "forming_H2–O11_Å": 2.21, "bonded": "C to 3 Mo; N to 1 Mo; C to 2 Mo; H to 1 Mo; O to 3 Mo"}, "top": {"eV_against_the_top_on_the_structures_mesh": 0.0, "parting_C1–H2_Å": 1.53, "forming_H2–O11_Å": 1.21, "bonded": "C to 3 Mo; H to 1 Mo; N to 1 Mo; C to 2 Mo; O to 3 Mo"}, "after": {"eV_against_the_top_on_the_structures_mesh": -0.35, "parting_C1–H2_Å": 2.71, "forming_H2–O11_Å": 0.98, "bonded": "C to 3 Mo; N to 1 Mo; C to 2 Mo; H to 1 Mo; O to 2 Mo"}}, "at_the_top": {"bonds_to_the_slab_Å": {"C1–Mo(s)": [2.07, 2.2, 2.27], "H2–Mo(s)": [2.04], "N3–Mo(s)": [2.16], "C4–Mo(s)": [2.3, 2.41], "O11–Mo(s)": [2.1, 2.12, 2.25]}, "own_bonds_Å": {"C1–N3": 1.42, "N3–C4": 1.45, "N3–C7": 1.47, "H2–O11": 1.21}, "bader_charge_e": -1.86, "bader_charges_e": {"C1": -0.5, "N3": -1.08, "C4": -0.06, "C7": 0.32, "O11": -1.13}, "work_function_eV": {"clean": 4.84, "with_it": 4.13}, "d_band_centre_of_the_bonded_atoms_when_clean_eV": -0.21, "largest_move_of_a_slab_atom_Å": 0.14, "wavenumbers_cm-1": "1395i 120 146 197 215 285 307 338 361 408 463 466 508 600 644 828 913 977 1049 1078 1113 1181 1225 1343 1395 1413 1426 1433 2598 2929 3003 3009 3039", "structure_Å": "C1 0.00 0.00 1.44; H2 -1.49 0.13 1.77; N3 1.07 0.57 2.18; C4 2.35 -0.07 1.96; H5 3.14 0.38 2.57; H6 2.30 -1.18 2.18; C7 0.85 1.43 3.35; H8 0.68 0.81 4.24; H9 1.73 2.06 3.50; H10 -0.02 2.06 3.15; O11 -2.65 0.11 1.41; Mo(s) -0.15 -1.54 0.06; Mo(s) -1.21 1.18 0.04; Mo(s) 1.54 1.04 0.12; Mo(s) 2.61 -1.53 0.05; Mo(s) -2.89 -1.49 0.08; Mo(s) -3.94 1.13 0.06"}}, "run_times": ["a search for a fragment's poses with the learned potential PET-MAD (74 atoms): 372 s on 16 vCPUs (AMD EPYC).", "a search for a step's saddles with the learned potential PET-MAD (75 atoms): 1,280 s on 16 vCPUs (AMD EPYC).", "rev-vdW-DF2 search for a saddle and its ends in our DFT code, with the learned potential PET-MAD choosing the steps (75 atoms): 723 s on 16 vCPUs (AMD EPYC).", "rev-vdW-DF2 relaxation of a slab in our DFT code (64 atoms): 29 s on 16 vCPUs (AMD EPYC).", "rev-vdW-DF2 single point on a slab in our DFT code, with a search for lower electronic states, 3 runs (64 to 75 atoms): 20 to 1,659 s each on 16 vCPUs (AMD EPYC, Intel Xeon).", "r²SCAN+rVV10 single point on a slab in our DFT code, with a search for lower electronic states, 2 runs (64 to 75 atoms): 166 to 250 s each on 16 vCPUs (AMD EPYC, Intel Xeon).", "optB88-vdW single point on a slab in our DFT code, with a search for lower electronic states, 2 runs (64 to 75 atoms): 41 to 80 s each on 16 vCPUs (AMD EPYC).", "RPBE single point on a slab in our DFT code, with a search for lower electronic states, 2 runs (64 to 75 atoms): 45 to 115 s each on 16 vCPUs (AMD EPYC).", "searches for saddles and their ends with a learned potential, and not DFT (75 atoms): 16 s on one shared H100.", "rev-vdW-DF2 force constants of an adsorbate by finite differences in our DFT code, 2 runs (75 atoms): 663 to 995 s each on 16 vCPUs (Intel Xeon)."]}